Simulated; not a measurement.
{"formula": "RuO3", "space_group": "P6_322", "property": "surface energy and work function", "of": {"face": "(1 0 -1 0)", "termination": "half a plane of O, with RuO2 at 1.41 Å beneath it as cut"}, "method": {"name": "r²SCAN on a slab", "program": "dft", "known_error": "In our r²SCAN tests, work functions were 0.2 eV too low on average and up to 0.7 (37 faces of 16 crystals), and five elements' mean surface energies within 21% of measurement; compounds' are untested."}, "notes": ["The surface stress is rough: in our test on one face of a metal, it went from 0.8 to 1.9 N/m with the mesh and the thickness.", "The cut leaves half of one plane on each side, and a face that ends in a whole plane can have very different values.", "The cut breaks 9.8 Ru–O (1.88 Å) bonds per nm², for the two new faces together.", "The slab is bare and stoichiometric. A learned potential (PET-OMat) chose its cut and starting positions, from which r²SCAN relaxed it. A reconstruction may have been missed, and no other thickness was tried."], "caution": "Some of these results are doubtful; see the notes after them.", "values": {"surface_energy_J_per_m2": 0.57, "work_function_eV": 7.03, "tensile_surface_stress_averaged_over_directions_N_per_m": -2.1, "outer_atoms_move_out_from_slab_middle_A": {"O": 0.23}}, "structure": {"cell": {"a": 4.721, "c": 4.34}, "sites": [["Ru", "2c", "1/3", "2/3", 0.25], ["O", "6g", 0.35, 0, 0]], "relaxed_in": "r²SCAN", "starting_structure": "a calculated one from the Alexandria database", "slab": {"atoms": 24, "thickness_A": 12.3, "surface_cell": {"a": 4.34, "b": 4.72, "gamma": 90.0}}}, "ground_state": {"method": "r²SCAN", "program": "dft", "energy_above_hull_meV_per_atom": 79, "magnetic_order": "none"}, "notes_on_the_results": {"notes": ["Relaxing moves O atoms by up to 1.2 Å, so the values are of a face that has rearranged, and may no longer end as it was cut."]}, "run_times": {"this_property": ["The learned potential PET-OMat, first guess at the structure, which DFT may not use (8 atoms): 8 s on 4 vCPUs (Intel Xeon).", "The learned potential PET-OMat, screening and relaxations of candidate slabs, 3 runs (at most 112 atoms): from 81 s (1 face) to 7.0 min (12 faces) on 16 vCPUs (AMD EPYC), summing to 12 min.", "r²SCAN relaxation in a fixed cell (48 atoms, 40 k-points, cell with vacuum, 9 steps): 79 s on 16 vCPUs (AMD EPYC).", "r²SCAN relaxation in a fixed cell (24 atoms, 72 k-points, cell with vacuum, 5 steps): 1.7 min on 4 vCPUs (Intel Xeon 6975P-C).", "r²SCAN relaxation in a fixed cell (48 atoms, 32 k-points, cell with vacuum, 9 steps): 6 s on one H100 GPU.", "r²SCAN single point (48 atoms, 84 k-points, cell with vacuum): 55 s on 16 vCPUs (AMD EPYC).", "r²SCAN single point, 3 runs: from 28 s (8 atoms, 2,496 k-points) to 3.8 min (24 atoms, 156 k-points, cell with vacuum) on 4 vCPUs, summing to 5.0 min.", "r²SCAN single point, 2 runs: 4 s (8 atoms, 2,448 k-points) and 5 s (48 atoms, 72 k-points, cell with vacuum) on one H100 GPU.", "Together these used 4.2 vCPU-hours and 16 s of an H100.", "These runs were for 3 cuts of its faces together."]}}